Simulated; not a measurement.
{"material": "amorphous SiO₂/largely crystalline HfO₂ with an oxide layer of Sr", "family": "dipole layers between amorphous silica and largely crystalline hafnia", "design": {"dopant": "Sr", "codopant": null, "share": 50}, "added_cations_1e14_per_cm2": {"Sr": 7.26}, "method": "Learned potentials made this structure. NEP89 quenched the two films, and PET-MAD relaxed them, and then, with every mass set to 25 u, melted the middle of the stack at 5000 K, held it at 3200 K for 4.5 ps, cooled it to 1400 K in 9 ps and then to 100 K, and relaxed it. r²SCAN at 500 eV (PAW, Γ point, dipole correction) then relaxed it for up to 12 steps, towards 0.12 eV/Å. Atoms tagged 0 stayed where the potentials put them, and those tagged 2 moved as one body. The undoped stacks' and crystalline oxides' values were calculated beforehand in the DFT code, with the same PAW files. A threshold shift is the vacuum step of a blank, which is the same stack with a layer of HfO₂, less this stack's.", "check_against_measurements": "This method missed its check: for six elements, differences between mean shifts were 0.32 V off, where 0.25 was allowed and predicting no change gives 0.44. That supports a large change's direction, and not its size. The other quantities are unchecked. Measured with Sr alone, in other stacks: the most negative of five caps of unknown dose (Kirsch et al., Applied Physics Letters, 2008), whose shifts were 0.25 to 0.6 V in size (Sivasubramani et al., VLSI Symposium 2007).", "limits": "There is no silicon channel, gate metal or fixed charge, and the layer was put at the interface by hand. The potentials have no explicit long-range electrostatics. PET-MAD's energies favour large dipoles more than r²SCAN's do, so it probably exaggerates differences between layers. The slab's free faces can set its gap. The melt's height is fixed by an assumed volume for each oxide, which the added thickness mostly repeats.", "note": "This is one small glass. Its step scatters from glass to glass by 0.6 to 1.2 V, depending on the layer, so only the mean of many is a prediction. A state's shares are as the DFT code divides it among the atoms, and another division would give other shares.", "zero_of_the_shifts": "The blank only adds HfO₂ to HfO₂, which should shift nothing, yet its vacuum step lies 0.26 ± 0.05 V from that of the stack with no layer, for an unknown cause. So the zero of these shifts is unsure by about that much, and those from the blank were mostly more negative than the measured ones.", "threshold_shift_of_all_cells_V": {"mean": -1.185, "standard_error": 0.085, "cells": 127, "mean_from_the_stack_with_no_layer": -0.909}, "r2SCAN": {"vacuum_step_hafnia_less_silica_eV": 0.219, "slab_gap_eV": 3.798, "highest_filled_state_shares": {"O": 0.95, "Si": 0.0, "Hf": 0.04, "Sr": 0.01}, "lowest_empty_state_shares": {"O": 0.65, "Si": 0.13, "Hf": 0.07, "Sr": 0.15}, "threshold_shift_V": -1.808, "largest_force_left_eV_per_angstrom": 0.054, "dopants": {"Sr": {"effective_coordination_number": 5.11, "oxygen_bond_angstrom": 2.533, "share_of_its_oxygens_on_Si": 0.44, "share_of_its_oxygens_on_Hf": 0.71}}, "Si_O_Si_bridges": 42, "oxygens_on_one_Si": 12, "O_O_bonds": 0}, "structure_from_the_learned_potentials": {"cell_angstrom": [10.5, 10.5, 29.0], "elements": "O Si O O Si O O O O O O O Si Si O O Si Si O O Si O O O O O O Si Si O Si Si O Si Si Si O Si O O O Si Si O O O O O Si Si O O Si Si O O O O O O Si O O O O Si O O O O Si O O O O Hf O O Hf O O O O O O O Hf O O O O O O Hf O O O O Hf O O O Hf Hf O O Hf Hf O O O O O O O O Hf O Hf O Hf Hf O Hf O Hf O Hf O Hf Hf O Hf O O Hf O Hf Hf O O Hf O Hf O O O Sr O Sr Sr Sr Sr Sr O Sr O O Sr O", "tags": "1110101000100111000001001001111110110001010111110001001000010100101100101222221122111122212121221122121111222111111212221222212121112121222112111111111111111111", "positions_angstrom": [[2.759, 5.274, 10.196], [0.836, 7.647, 17.218], [9.734, 9.197, 9.792], [10.174, 3.996, 5.182], [5.639, 2.792, 11.13], [6.128, 1.006, 5.66], [5.699, 1.456, 10.17], [4.032, 7.667, 8.283], [0.287, 7.834, 7.498], [8.171, 8.088, 7.848], [4.695, 2.62, 12.417], [9.475, 1.37, 5.573], [5.433, 10.312, 6.554], [3.431, 4.018, 9.469], [8.398, 8.441, 12.143], [9.352, 0.354, 11.673], [9.619, 8.668, 8.248], [2.504, 10.096, 6.816], [2.319, 4.42, 5.56], [2.261, 8.677, 6.014], [0.765, 8.012, 5.954], [7.084, 7.165, 9.998], [1.303, 0.606, 6.443], [10.314, 9.224, 5.343], [9.15, 3.819, 20.016], [5.412, 8.695, 6.237], [7.575, 3.194, 5.484], [1.119, 4.344, 12.972], [4.234, 8.58, 11.925], [4.887, 3.852, 10.091], [7.138, 7.484, 11.643], [9.451, 0.327, 10.037], [10.371, 4.022, 9.696], [4.936, 7.294, 6.979], [2.339, 6.48, 11.133], [0.823, 2.812, 10.215], [6.409, 2.52, 7.786], [6.594, 1.3, 8.848], [6.242, 6.45, 7.426], [2.369, 2.786, 9.721], [8.523, 5.543, 8.406], [9.282, 9.664, 12.829], [10.264, 0.127, 6.227], [8.115, 0.988, 9.393], [0.915, 3.047, 11.849], [5.826, 8.394, 12.175], [3.56, 7.07, 12.047], [3.365, 9.555, 12.881], [9.132, 2.937, 5.89], [0.816, 5.0, 5.814], [6.099, 10.469, 8.037], [1.976, 7.694, 10.078], [6.217, 2.586, 6.161], [9.75, 4.507, 8.28], [1.24, 5.834, 12.166], [9.269, 3.171, 7.495], [0.504, 5.069, 7.412], [4.152, 6.164, 6.103], [0.719, 6.55, 5.25], [4.077, 9.163, 10.42], [3.755, 4.588, 6.333], [2.406, 3.949, 13.849], [2.544, 9.824, 8.408], [3.454, 4.271, 7.897], [0.227, 8.993, 13.192], [7.463, 6.754, 8.419], [7.288, 6.174, 12.51], [0.206, 1.367, 9.833], [3.888, 0.28, 6.413], [4.923, 3.544, 5.835], [3.119, 8.576, 9.268], [9.679, 10.195, 7.69], [1.324, 7.997, 20.083], [2.654, 2.42, 21.798], [10.428, 2.411, 21.993], [4.058, 7.661, 22.288], [2.686, 0.663, 23.749], [7.938, 0.663, 23.749], [7.28, 2.977, 16.623], [6.387, 2.881, 18.904], [10.422, 5.908, 21.997], [7.932, 4.162, 23.764], [1.1, 2.964, 17.754], [1.326, 4.411, 19.749], [4.307, 9.698, 18.126], [3.819, 4.144, 20.191], [9.305, 4.158, 22.288], [2.682, 4.16, 23.758], [0.247, 0.656, 23.808], [3.695, 8.761, 15.43], [2.645, 5.906, 21.801], [6.207, 8.119, 17.36], [7.895, 5.906, 21.803], [5.179, 4.516, 18.72], [7.904, 2.422, 21.802], [10.428, 9.406, 21.989], [9.06, 7.853, 20.17], [3.928, 7.636, 20.136], [1.396, 2.411, 23.38], [7.934, 7.659, 23.754], [8.579, 10.412, 14.058], [5.493, 7.666, 23.818], [2.913, 9.447, 19.601], [6.919, 6.266, 16.717], [7.953, 7.289, 15.446], [3.568, 5.784, 18.028], [4.058, 4.162, 22.288], [6.646, 2.414, 23.385], [5.174, 9.41, 21.996], [6.261, 1.174, 16.671], [1.438, 0.298, 19.171], [0.608, 6.156, 17.906], [8.919, 2.272, 17.811], [5.698, 4.233, 16.741], [10.311, 8.84, 17.702], [0.243, 7.659, 23.813], [4.244, 7.747, 16.987], [5.498, 0.662, 23.81], [9.31, 7.657, 22.285], [5.491, 4.162, 23.817], [10.282, 9.241, 19.712], [4.064, 0.664, 22.284], [2.682, 7.659, 23.755], [6.642, 5.911, 23.388], [5.179, 2.415, 21.995], [8.056, 2.011, 19.693], [5.171, 5.914, 22.002], [2.3, 6.208, 19.648], [2.652, 9.409, 21.8], [10.085, 4.243, 18.338], [1.986, 9.105, 14.42], [1.67, 0.4, 14.95], [1.394, 9.406, 23.38], [0.967, 7.658, 15.599], [7.904, 9.409, 21.801], [2.391, 2.595, 19.554], [0.24, 4.158, 23.814], [9.315, 0.658, 22.283], [6.644, 9.411, 23.382], [3.849, 0.785, 20.14], [6.429, 5.962, 18.784], [1.39, 5.906, 23.384], [7.436, 3.252, 14.751], [5.238, 0.988, 18.403], [8.469, 4.776, 17.137], [9.402, 0.561, 20.164], [3.782, 2.584, 18.109], [0.311, 0.798, 16.951], [5.123, 6.417, 15.721], [5.808, 4.658, 13.561], [6.715, 9.432, 15.262], [8.757, 2.492, 12.995], [2.894, 4.138, 16.272], [2.759, 1.546, 12.908], [6.78, 0.394, 19.464], [6.651, 8.258, 19.824], [7.055, 3.315, 11.61], [2.314, 8.087, 17.836], [9.491, 6.664, 13.831], [10.243, 4.378, 13.75]]}, "structure_after_r2SCAN": {"cell_angstrom": [10.5, 10.5, 29.0], "elements": "O Si O O Si O O O O O O O Si Si O O Si Si O O Si O O O O O O Si Si O Si Si O Si Si Si O Si O O O Si Si O O O O O Si Si O O Si Si O O O O O O Si O O O O Si O O O O Si O O O O Hf O O Hf O O O O O O O Hf O O O O O O Hf O O O O Hf O O O Hf Hf O O Hf Hf O O O O O O O O Hf O Hf O Hf Hf O Hf O Hf O Hf O Hf Hf O Hf O O Hf O Hf Hf O O Hf O Hf O O O Sr O Sr Sr Sr Sr Sr O Sr O O Sr O", "tags": "1110101000100111000001001001111110110001010111110001001000010100101100101222221122111122212121221122121111222111111212221222212121112121222112111111111111111111", "positions_angstrom": [[2.788, 5.288, 10.2], [0.416, 7.567, 16.894], [9.723, 9.195, 9.791], [10.174, 3.996, 5.182], [5.714, 2.773, 11.073], [6.128, 1.006, 5.66], [5.649, 1.418, 10.13], [4.032, 7.667, 8.283], [0.287, 7.834, 7.498], [8.171, 8.088, 7.848], [4.843, 2.579, 12.404], [9.475, 1.37, 5.573], [5.433, 10.312, 6.554], [3.428, 4.016, 9.472], [8.209, 8.444, 12.126], [9.201, 0.357, 11.654], [9.619, 8.668, 8.248], [2.504, 10.096, 6.816], [2.319, 4.42, 5.56], [2.261, 8.677, 6.014], [0.765, 8.012, 5.954], [7.018, 7.163, 9.974], [1.303, 0.606, 6.443], [10.314, 9.224, 5.343], [8.562, 3.746, 19.712], [5.412, 8.695, 6.237], [7.575, 3.194, 5.484], [1.116, 4.362, 12.878], [4.105, 8.587, 11.92], [4.873, 3.835, 10.099], [6.991, 7.447, 11.626], [9.412, 0.321, 10.037], [10.37, 4.017, 9.688], [4.936, 7.294, 6.979], [2.232, 6.484, 11.075], [0.797, 2.79, 10.211], [6.409, 2.52, 7.786], [6.594, 1.3, 8.848], [6.242, 6.45, 7.426], [2.349, 2.797, 9.735], [8.523, 5.543, 8.406], [9.15, 9.641, 12.78], [10.264, 0.127, 6.227], [8.116, 0.982, 9.338], [0.838, 3.035, 11.842], [5.682, 8.353, 12.193], [3.364, 7.111, 12.071], [3.243, 9.623, 12.8], [9.132, 2.937, 5.89], [0.816, 5.0, 5.814], [6.099, 10.469, 8.037], [1.907, 7.672, 9.99], [6.217, 2.586, 6.161], [9.75, 4.507, 8.28], [1.072, 5.81, 12.02], [9.269, 3.171, 7.495], [0.504, 5.069, 7.412], [4.152, 6.164, 6.103], [0.719, 6.55, 5.25], [4.024, 9.128, 10.402], [3.755, 4.588, 6.333], [2.523, 4.058, 13.587], [2.544, 9.824, 8.408], [3.454, 4.271, 7.897], [0.087, 8.919, 12.966], [7.463, 6.754, 8.419], [7.094, 6.12, 12.47], [0.189, 1.341, 9.85], [3.888, 0.28, 6.413], [4.923, 3.544, 5.835], [3.085, 8.555, 9.243], [9.679, 10.195, 7.69], [0.747, 7.88, 19.726], [2.034, 2.339, 21.448], [9.808, 2.331, 21.643], [3.438, 7.581, 21.938], [2.066, 0.582, 23.399], [7.318, 0.583, 23.4], [6.779, 2.917, 16.325], [5.841, 2.83, 18.522], [9.802, 5.828, 21.648], [7.312, 4.082, 23.414], [0.524, 2.795, 17.477], [0.764, 4.334, 19.396], [3.851, 9.592, 17.887], [3.256, 4.084, 19.808], [8.685, 4.078, 21.939], [2.062, 4.08, 23.409], [-0.372, 0.576, 23.458], [3.395, 8.692, 15.261], [2.026, 5.825, 21.451], [5.886, 8.173, 17.13], [7.276, 5.825, 21.453], [4.601, 4.438, 18.284], [7.285, 2.341, 21.453], [9.809, 9.326, 21.64], [8.465, 7.771, 19.799], [3.358, 7.533, 19.785], [0.776, 2.33, 23.031], [7.315, 7.579, 23.404], [8.546, 10.368, 14.079], [4.874, 7.585, 23.468], [2.34, 9.366, 19.265], [6.612, 6.315, 16.522], [7.748, 7.313, 15.312], [3.039, 5.719, 17.621], [3.438, 4.082, 21.938], [6.027, 2.334, 23.036], [4.555, 9.33, 21.647], [5.743, 1.113, 16.322], [0.839, 0.131, 18.795], [0.179, 6.035, 17.483], [8.386, 2.201, 17.512], [5.222, 4.184, 16.326], [9.833, 8.708, 17.345], [-0.376, 7.579, 23.463], [3.906, 7.673, 16.815], [4.878, 0.582, 23.461], [8.69, 7.577, 21.936], [4.871, 4.082, 23.467], [9.713, 9.145, 19.363], [3.444, 0.584, 21.935], [2.063, 7.578, 23.406], [6.022, 5.831, 23.039], [4.559, 2.334, 21.646], [7.474, 1.934, 19.374], [4.552, 5.833, 21.652], [1.766, 6.127, 19.308], [2.033, 9.329, 21.45], [9.55, 4.116, 18.075], [1.755, 9.108, 14.232], [1.414, 0.402, 14.74], [0.775, 9.326, 23.031], [0.664, 7.604, 15.286], [7.285, 9.329, 21.451], [1.866, 2.513, 19.202], [-0.379, 4.077, 23.465], [8.695, 0.578, 21.933], [6.025, 9.33, 23.033], [3.227, 0.762, 19.764], [5.78, 5.945, 18.447], [0.771, 5.826, 23.035], [7.156, 3.249, 14.494], [4.68, 0.941, 18.043], [7.984, 4.732, 16.894], [8.795, 0.461, 19.809], [3.229, 2.545, 17.717], [-0.284, 0.664, 16.557], [4.912, 6.506, 15.454], [5.357, 4.748, 13.603], [6.426, 9.366, 15.037], [8.679, 2.542, 12.933], [2.001, 4.176, 16.027], [2.847, 1.591, 12.92], [6.158, 0.368, 19.18], [6.059, 8.246, 19.571], [7.201, 3.238, 11.299], [1.87, 8.028, 17.539], [9.291, 6.585, 13.759], [10.387, 4.346, 13.892]]}, "run_times": ["melt and quench of 2 cells with the learned potential PET-MAD, 64 runs (160 atoms): 2,060 to 5,392 s each on 4 vCPUs (AMD EPYC, Intel Xeon).", "r²SCAN relaxation, 127 runs (160 atoms): 83 to 706 s each on 16 vCPUs (AMD EPYC, Intel Xeon).", "HSE06 single point, 4 runs (160 atoms): 406 to 810 s each on 16 vCPUs (AMD EPYC, Intel Xeon)."]}